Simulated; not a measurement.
{"formula": "V6Cr5Rh", "space_group": "Immm", "property": "electric field gradients and quadrupole couplings", "method": {"name": "r²SCAN", "program": "dft", "known_error": "In our tests on 74 crystals, none a known magnet or with a U, 83 quadrupole couplings lay typically 10% from the measured ones, but small ones can be far off, and in four salts with nearly degenerate d orbitals Fe's Mössbauer splittings were mostly 1.6 to 3 times too large."}, "notes": ["The gradients are for atoms at rest. Vzz is the tensor's principal value of largest size. A coupling is the size of eQVzz/h, for the isotope's tabulated quadrupole moment Q (Stone, IAEA, INDC(NDS)-0833, 2021). A site's number counts its element's sites in the structure's order.", "The gradients are those of the magnetic state, whose order, uneven filling of the orbitals or slight distortion can give a site a gradient or an asymmetry that the structure's symmetry forbids. Where it makes a site's atoms differ, the largest is given. An NQR line leaves out the hyperfine field of that order, which would split it.", "The remaining notes are on the crystal's structure and ground state.", "r²SCAN puts the magnetic metals Cr, Fe and Co too low in energy beside many of their compounds, so one that has been made can seem unstable, most of all where that element is among its competing phases.", "r²SCAN can give a metal moments that are too large, or that the real one lacks, and can choose the wrong order."], "caution": "Some of these results are doubtful; see the notes after them.", "values": {"sites": {"V1": {"Vzz_1e21_V_per_m2": 0.43, "asymmetry": 0.78, "Vzz_axis": "along a", "isotope": "51V", "quadrupole_coupling_size_MHz": 0.543, "highest_NQR_line_MHz": 0.109}, "V2": {"Vzz_1e21_V_per_m2": 0.23, "asymmetry": 0.83, "Vzz_axis": "at 15° to its shortest bond (to Cr)", "isotope": "51V", "quadrupole_coupling_size_MHz": 0.291, "highest_NQR_line_MHz": 0.058}, "Cr1": {"Vzz_1e21_V_per_m2": 3.23, "asymmetry": 0.12, "isotope": "53Cr", "quadrupole_coupling_size_MHz": 11.7, "highest_NQR_line_MHz": 5.88}, "Cr2": {"Vzz_1e21_V_per_m2": -0.36, "asymmetry": 0.85, "isotope": "53Cr", "quadrupole_coupling_size_MHz": 1.29, "highest_NQR_line_MHz": 0.719}, "Cr3": {"Vzz_1e21_V_per_m2": -1.67, "asymmetry": 0.18, "isotope": "53Cr", "quadrupole_coupling_size_MHz": 6.06, "highest_NQR_line_MHz": 3.04}, "Rh": {"Vzz_1e21_V_per_m2": 1.65, "asymmetry": 0.09}}}, "structure": {"cell": {"a": 4.181, "b": 5.914, "c": 12.458}, "sites": [["V", "4g", 0, 0.2423, 0], ["V", "8l", 0, 0.2534, 0.3308], ["Cr", "2b", 0, 0.5, 0.5], ["Cr", "4i", 0, 0, 0.1665], ["Cr", "4j", 0.5, 0, 0.3338], ["Rh", "2c", 0.5, 0.5, 0]], "relaxed_in": "r²SCAN", "starting_structure": "a calculated one from the Alexandria database"}, "ground_state": {"method": "r²SCAN", "program": "dft", "energy_above_hull_meV_per_atom": 29, "magnetic_order": "ferrimagnetic"}, "notes_on_the_results": {"notes": ["At V1, a coarser mesh of k-points changes the gradient by 5%.", "At V2, a coarser mesh of k-points changes the gradient by 9%.", "By Löwdin's projections, V1's d orbitals hold 3.90 electrons, and dxy + dx²−y² − (dxz + dyz)/2 − dz² is +0.11, with z along the axis of Vzz; V2's d orbitals hold 3.91 electrons, and dxy + dx²−y² − (dxz + dyz)/2 − dz² is +0.07, with z along the axis of Vzz. These counts move charge from anions to cations, so they compare only between sites with like neighbours, and to about 0.03 electron. A positive imbalance makes Vzz more positive, but uneven p orbitals, which aren't counted, often outweigh it.", "At Cr1, Cr2, Cr3 and Rh, a coarser mesh of k-points may change the gradient by up to a quarter, or by 0.04 × 10²¹ V/m² where it is small.", "Where the asymmetry is near 1, Vzz's sign and axis say little."]}, "run_times": {"this_property": ["r²SCAN single point with electric field gradients, 2 runs (12 atoms, spin-polarised): 52 s (560 k-points) and 89 s (1,125 k-points) on 16 vCPUs (AMD EPYC).", "r²SCAN single point (12 atoms, 560 k-points, spin-polarised): 63 s on 16 vCPUs (AMD EPYC).", "Together these used 54 vCPU-minutes."]}}